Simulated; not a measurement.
{"formula": "BiFeO3", "space_group": "Pnma", "property": "magnetocrystalline anisotropy and orbital moments", "method": {"name": "r²SCAN with spin–orbit coupling, in the projected form, by second variation, without the spins' canting", "program": "dft", "known_error": "On insulators with first-row d³ or high-spin d⁵ ions in our tests, it missed the measured anisotropy by up to 0.35 meV per magnetic atom. On eight of those in the DFT code, second variation missed by up to 0.13 meV, which was half of that crystal's measured value, and gave the wrong sign for one with a tiny anisotropy. r²SCAN has no unique form for spins that can tilt. On 60 random magnets with small cells, in the DFT code but with older PAW data and coarser k-meshes, the spin–orbit part in its multicollinear form, which we trust less, differed from the projected form's by a median of 21%, and had the other sign for 6."}, "notes": ["Spin–orbit coupling is added to the collinear state by second variation. In r²SCAN the spin moments within atomic spheres are Fe ±3.83 μB. This calculation leaves out the U, so its moments and gap differ from the ground state's. Without spin–orbit coupling, and on a rough k-mesh, the gap is about 1.8 eV.", "With so heavy an element, second variation can be a third off a self-consistent result.", "The anisotropy is for 0 K, and includes the dipolar energy. We haven't tested the orbital moments against measurements.", "The remaining notes are on the crystal's structure and ground state.", "A real form can lie above another if it is made at high pressure or temperature. DFT can also misrank two forms, as r²SCAN puts rutile above anatase, and hcp Co above bcc.", "In our tests on oxides, the gap in r²SCAN with a U missed measured ones by 0.5 eV on average, and was about as often too wide as too narrow.", "With spin–orbit coupling a gap in r²SCAN+U is usually too narrow, so it needn't be nearer the real one than the gap without.", "r²SCAN+U can choose the wrong magnetic order, or give one to a crystal that really has none."], "structure": {"cell": {"a": 5.663, "b": 7.81, "c": 5.437}, "sites": [["Bi", "4c", 0.0484, 0.25, 0.4916], ["Fe", "4a", 0, 0, 0], ["O", "4c", 0.4719, 0.25, 0.5961], ["O", "8d", 0.1989, 0.5462, 0.6946]], "relaxed_in": "r²SCAN+U (U = 2.5 eV on Fe)", "starting_structure": "a calculated one from the Materials Project"}, "values": {"anisotropy_constant_MJ_per_m3": 0.31, "anisotropy_energy_meV_per_magnetic_atom": 0.11, "easy_axis": "c", "hard_axis": "a", "direction_is_clear_of_the_known_error": false, "orbital_moments_μB": {"spins along c": {"Fe": 0.018}, "spins along b": {"Fe": 0.018}}}, "ground_state": {"method": "r²SCAN+U", "program": "dft", "energy_above_hull_meV_per_atom": 23, "magnetic_order": "antiferromagnetic"}, "notes_on_the_results": {"notes": ["In the calculated order, spins are opposed in all of the Fe–Fe pairs at 3.91 Å and in all at 3.93 Å. The real crystal's pattern can be another.", "The easiest direction comes out as c. Spins along b cost 0.115 meV per magnetic atom more, and along a, the hardest, 0.237. The barrier between the first two is K = 0.306 MJ/m³, to within about 0.011 from the k-points and their smearing. In our tests on insulators semilocal functionals have missed by as much as this K, so which direction is easiest is in some doubt.", "In meV per magnetic atom, the energy along b less that along c is made of +0.113 from spin–orbit coupling in second variation and +0.002 from the dipolar fields between the atoms (without a sample's shape). Half the change in each element's spin–orbit energy is Bi +0.077, Fe +0.047, O −0.003. That splits what two elements cause together equally between them, and would add up to the first part if second order were exact.", "Orbital moments are means over a site's atoms, projected on orthogonalised (Löwdin) atomic orbitals, in second variation, and positive where parallel to the atom's spin.", "The dipolar part is summed over the spin density of the run without spin–orbit coupling. It leaves out each atom's field on itself, taking an atom to be all the points that lie nearest to it.", "In its projected form, r²SCAN sees the spin density only along the direction that is being tested, so a tilt of the spins away from that direction has no exchange field. Symmetry lets the spins cant when they lie along some of these directions. The projected form leaves out the energy of that canting, which can exceed the whole anisotropy, and reverse its sign. Second variation in the multicollinear form, which includes canting but can also give an ion a false anisotropy, above all one of spin ½, would make the whole energy along b less that along c +0.121 meV per magnetic atom, in place of +0.115.", "The finest k-mesh has 432 points, with a smearing of 0.05 eV. The directions are compared by their free energies at that smearing. The PAW data and the cutoff, of 594 eV, are the defaults of the DFT code.", "The remaining notes are on the crystal's structure and ground state.", "Another structure of this formula, a measured one (COD 2102909) in space group R3c, lies 19 meV per atom below the crystal."]}, "run_times": {"this_property": ["r²SCAN single point (20 atoms, 54 k-points, spin-polarised): 37 s on 4 vCPUs (Intel Xeon).", "NumPy and SciPy, dipolar sum over the spin density: 24 s on 4 vCPUs (Intel Xeon).", "r²SCAN single point with force-theorem magnetic anisotropy, continued from the converged state, 2 runs (20 atoms, 54 k-points, 432-point k-mesh for the non-self-consistent bands, spin-polarised): 5.8 to 7.9 min each on 4 vCPUs (Intel Xeon).", "Together these used 59 vCPU-minutes."]}}